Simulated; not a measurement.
{"material": "amorphous Si₁O₁.₇₁N₀.₁₉ on monolayer MoS₂", "family": "amorphous insulators on monolayer channels", "design": {"channel": "MoS2", "host": "Si", "guest": null, "share": 0.4, "nitrogen": 0.1}, "what": "one periodic stack of amorphous Si₁O₁.₇₁N₀.₁₉ and monolayer MoS₂, with two interfaces", "formula": "Mo12H8N8O80S24Si44", "method": "A stack is periodic, with one perfect trigonal prismatic sheet of 12 formula units between the two faces of a film of the insulator. The film was melted and quenched alone by the learned potential PET-MAD, with every mass set to 25 u, and four hydrogens on each face, which extra anions balance (two H₂O in an oxide). Restraints kept it within 21 Å, the anions apart, and each hydrogen on an anion near its face. That potential, with D3's dispersion, laid the sheet on the film and set the stack's height. Then r²SCAN+rVV10 relaxed its atoms for up to about eight steps at Γ, and r²SCAN at one other k-point lined up the sheet and the film's middle by the potentials at their atoms. The insulator's edges are medians over 6 cells of the glass alone, which PET-MAD quenched and r²SCAN relaxed. They are from PBE0 with 1/ε∞ of exact exchange, in one snapshot of PET-MAD's zero-point and 300 K vibrations. The sheet is cut from the 2H crystal, as r²SCAN+rVV10 relaxes that. Its edges are the free sheet's in HSE06, each moved as spin–orbit coupling moves r²SCAN's. The code is our DFT code, but for the crystal, the spin–orbit shifts and the glass's ε∞, which are VASP's.", "check_against_measurements": {"summary": "This method failed its check, against 20 barriers for holes by photoemission on MoS₂ and WS₂ of one or more layers. A change of insulator was 1.31 eV off (root mean square), where 0.5 was allowed and predicting no change gives 1.28. The values were 1.0 eV off, and the worst, one each of TiO₂ and ZnO, 2.5 eV. Three changes of channel on silica were 0.95 eV off, against 0.57. Six conduction edges by internal photoemission were from 0.4 eV too low to 1.4 eV too high. These figures are from before hydrogen was tethered to the anions in the melt. The channel's gap, which the barrier for electrons subtracts, is unchecked, as are the density, the permittivity and the bonds.", "properties": {}}, "caveats": ["The barriers rest on the dipoles of the film's faces, which the potential and the assumed amount of hydrogen set, and the standard errors leave that out. The potential feels no long-range field, and nothing keeps a film unpolarised. So a stack's barriers are for the film's middle, between faces whose own can differ by 2 eV. An insulator that is grown on a sheet may meet it quite differently, and its screening of the sheet's gap isn't included.", "A stack has a gap if r²SCAN gives it over 0.3 eV at its one k-point. The others are averaged in, and the mean is unsound if they are the majority.", "By our own rule, a cell is partly crystallised if its cations' strongest Bragg peak is over half a perfect crystal's. Glassy ones have 0.15 to 0.4 of it, and some lie between.", "The hybrid's gaps of these glasses can miss those of real films by about 2 eV either way. Silica's is 9.9 eV against a measured 8.9 (Afanas'ev and Stesmans, 2000).", "The quick quench leaves defects in some films, such as molecules of water, or silicon with under four anions."], "against_photoemission": "This very pair wasn't compared. In the check's SiO₂ on monolayer MoS₂, the insulator's conduction edge over the channel's valence edge is 1.41 eV above one group's measured value. In the check's SiO₂ on multilayer MoS₂, the insulator's conduction edge over the channel's valence edge is 0.97 eV above one group's measured value. Nitrogen moves the valence edge, and this design may miss by another amount.", "this_stack": {"electron_barrier_ev": 2.865, "hole_barrier_ev": 3.593, "r2scan_gap_at_one_k_point_ev": 0.088}, "mean_of_all_stacks": {"electron_barrier_ev": 3.28, "hole_barrier_ev": 3.178, "percent_with_a_gap": 87.5}, "partly_crystallised": false, "strongest_bragg_peak_of_the_cations": 0.187, "closest_pair_across_without_hydrogen": {"atoms": "S–O", "angstrom": 2.89}, "hydrogens_on_no_anion": 0, "oxygens_with_two_or_more_hydrogens": 0, "silicons_with_under_four_anions": 4, "quench_ps": 13.8, "structure_from_learned_potential": {"lattice_angstrom": [[11.0, 0.0, 0.0], [-5.5, 9.526, 0.0], [0.0, 0.0, 27.922]], "sites_fractional": [["Mo", 0.1609, 0.6621, 0.0545], ["S", 0.8282, 0.3305, 0.0002], ["S", 0.8275, 0.3298, 0.1114], ["Mo", 0.3289, 0.997, 0.0546], ["S", 0.9926, 0.6624, 0.9997], ["S", 0.9962, 0.6638, 0.1111], ["Mo", 0.1618, 0.1631, 0.0562], ["S", 0.8248, 0.8284, 0.0019], ["S", 0.8289, 0.8305, 0.1123], ["Mo", 0.3277, 0.4953, 0.0563], ["S", 0.9946, 0.1623, 0.0005], ["S", 0.995, 0.1637, 0.112], ["Mo", 0.4957, 0.8296, 0.0549], ["S", 0.162, 0.4946, 0.9998], ["S", 0.1613, 0.4976, 0.1112], ["Mo", 0.4953, 0.3297, 0.0567], ["S", 0.1603, 0.9967, 0.9998], ["S", 0.1629, 0.9958, 0.111], ["Mo", 0.6608, 0.6614, 0.0572], ["S", 0.3289, 0.3298, 0.0009], ["S", 0.3279, 0.3297, 0.1122], ["Mo", 0.8277, 0.9965, 0.0565], ["S", 0.4953, 0.6605, 0.0006], ["S", 0.4934, 0.6633, 0.1118], ["Mo", 0.6617, 0.1637, 0.0556], ["S", 0.329, 0.8296, 0.9987], ["S", 0.3284, 0.8296, 0.1087], ["Mo", 0.8277, 0.496, 0.0561], ["S", 0.4964, 0.1655, 0.9999], ["S", 0.4943, 0.1615, 0.1113], ["Mo", 0.9942, 0.8293, 0.0559], ["S", 0.6611, 0.4957, 0.0013], ["S", 0.6624, 0.4958, 0.1126], ["Mo", 0.9944, 0.3296, 0.0559], ["S", 0.6632, 0.9975, 1.0], ["S", 0.6602, 0.9969, 0.1113], ["O", 0.141, 0.6308, 0.4827], ["Si", 0.0703, 0.678, 0.8519], ["Si", 0.9197, 0.4551, 0.2462], ["O", 0.9836, 0.5867, 0.6267], ["Si", 0.5317, 0.3009, 0.3625], ["Si", 0.8872, 0.7019, 0.5005], ["Si", 0.7381, 0.2112, 0.389], ["Si", 0.8246, 0.6954, 0.8748], ["Si", 0.03, 0.8939, 0.2579], ["Si", 0.3359, 0.2294, 0.6308], ["O", 0.9528, 0.1505, 0.4794], ["O", 0.3596, 0.7467, 0.4293], ["O", 0.8601, 0.6476, 0.3111], ["O", 0.6512, 0.0911, 0.3507], ["O", 0.8566, 0.0315, 0.8732], ["O", 0.1035, 0.0361, 0.2273], ["O", 0.3313, 0.3533, 0.6572], ["O", 0.6825, 0.3593, 0.5701], ["Si", 0.5912, 0.2004, 0.5934], ["O", 0.5416, 0.7201, 0.5468], ["O", 0.7793, 0.982, 0.6078], ["O", 0.8329, 0.7976, 0.8295], ["O", 0.1227, 0.5642, 0.8525], ["O", 0.3136, 0.8417, 0.2072], ["Si", 0.4732, 0.5836, 0.5807], ["O", 0.7251, 0.1537, 0.4441], ["O", 0.175, 0.4789, 0.6716], ["N", 0.9905, 0.8941, 0.4785], ["O", 0.0146, 0.0136, 0.5697], ["O", 0.6752, 0.3186, 0.387], ["O", 0.8986, 0.313, 0.2223], ["O", 0.8948, 0.7711, 0.2288], ["O", 0.2152, 0.2387, 0.7555], ["O", 0.6692, 0.5862, 0.8932], ["Si", 0.1305, 0.8954, 0.4323], ["Si", 0.4351, 0.8432, 0.2427], ["Si", 0.9073, 0.7809, 0.3462], ["N", 0.9895, 0.7505, 0.5503], ["O", 0.6986, 0.0867, 0.8131], ["O", 0.9329, 0.3805, 0.4795], ["O", 0.972, 0.9151, 0.3101], ["N", 0.4837, 0.8294, 0.8712], ["Si", 0.0632, 0.9265, 0.5373], ["O", 0.2359, 0.7996, 0.5895], ["Si", 0.1863, 0.7322, 0.243], ["Si", 0.6863, 0.8053, 0.4009], ["O", 0.9336, 0.4523, 0.3043], ["N", 0.12, 0.4465, 0.7652], ["O", 0.5899, 0.5401, 0.5958], ["O", 0.926, 0.4338, 0.7012], ["Si", 0.3277, 0.4934, 0.6732], ["O", 0.0591, 0.5869, 0.2233], ["O", 0.5775, 0.8261, 0.3699], ["Si", 0.9506, 0.0552, 0.6151], ["O", 0.4048, 0.3381, 0.2452], ["Si", 0.1243, 0.1815, 0.8064], ["O", 0.5649, 0.8337, 0.2208], ["O", 0.2697, 0.0854, 0.6587], ["Si", 0.3269, 0.9267, 0.552], ["O", 0.454, 0.1524, 0.334], ["Si", 0.7935, 0.6246, 0.2568], ["O", 0.5593, 0.4213, 0.3251], ["O", 0.1569, 0.4609, 0.3346], ["O", 0.2831, 0.2202, 0.5769], ["Si", 0.8925, 0.9865, 0.4688], ["N", 0.1025, 0.0474, 0.8415], ["O", 0.4169, 0.6073, 0.6312], ["O", 0.4679, 0.0581, 0.5733], ["Si", 0.6498, 0.7478, 0.5038], ["O", 0.3746, 0.5095, 0.7297], ["O", 0.4324, 0.3082, 0.4047], ["O", 0.902, 0.2812, 0.3745], ["O", 0.0243, 0.5384, 0.3968], ["O", 0.4046, 0.5318, 0.3023], ["Si", 0.0895, 0.4193, 0.8266], ["O", 0.7694, 0.9104, 0.5084], ["Si", 0.8903, 0.5445, 0.6765], ["O", 0.0784, 0.7374, 0.7978], ["Si", 0.3287, 0.3076, 0.5268], ["O", 0.825, 0.9535, 0.4164], ["Si", 0.4969, 0.4694, 0.2811], ["O", 0.2301, 0.9932, 0.5354], ["Si", 0.307, 0.5954, 0.3183], ["O", 0.7307, 0.4837, 0.6593], ["O", 0.4387, 0.2686, 0.4989], ["O", 0.173, 0.8101, 0.8853], ["O", 0.0295, 0.8231, 0.3869], ["O", 0.6001, 0.7186, 0.4487], ["O", 0.6339, 0.5943, 0.2543], ["O", 0.9286, 0.84, 0.9071], ["O", 0.507, 0.2713, 0.6279], ["O", 0.0112, 0.0364, 0.6653], ["O", 0.7931, 0.4872, 0.2357], ["O", 0.9065, 0.6084, 0.8676], ["O", 0.9349, 0.3012, 0.8455], ["O", 0.7272, 0.6555, 0.5119], ["Si", 0.8029, 0.1379, 0.5927], ["Si", 0.4082, 0.7675, 0.3741], ["O", 0.1222, 0.9143, 0.7276], ["Si", 0.9345, 0.9408, 0.8621], ["O", 0.7583, 0.7309, 0.3729], ["Si", 0.2607, 0.7818, 0.4615], ["Si", 0.6416, 0.4373, 0.6117], ["Si", 0.3379, 0.2221, 0.4494], ["O", 0.1535, 0.6806, 0.716], ["O", 0.2417, 0.0621, 0.431], ["N", 0.4713, 0.7278, 0.8811], ["Si", 0.8547, 0.1352, 0.8311], ["O", 0.2303, 0.2638, 0.4784], ["Si", 0.0687, 0.7509, 0.7416], ["Si", 0.9977, 0.5308, 0.454], ["Si", 0.1125, 0.9696, 0.6754], ["Si", 0.2507, 0.4023, 0.7678], ["O", 0.506, 0.9903, 0.2727], ["O", 0.3662, 0.462, 0.5445], ["Si", 0.0934, 0.5092, 0.7146], ["Si", 0.497, 0.0325, 0.3271], ["O", 0.0586, 0.8441, 0.6373], ["O", 0.3853, 0.8974, 0.3572], ["O", 0.1311, 0.8275, 0.2694], ["O", 0.8946, 0.5965, 0.4632], ["Si", 0.0058, 0.4343, 0.3515], ["N", 0.2085, 0.3575, 0.829], ["Si", 0.846, 0.2133, 0.485], ["O", 0.3666, 0.8711, 0.5054], ["N", 0.3029, 0.6992, 0.2737], ["O", 0.6987, 0.1726, 0.6239], ["O", 0.9148, 0.6637, 0.7154], ["O", 0.9713, 0.2139, 0.6062], ["O", 0.7731, 0.168, 0.5382], ["O", 0.96, 0.1274, 0.7911], ["Si", 0.0688, 0.736, 0.601], ["H", 0.8065, 0.2378, 0.2143], ["H", 0.4155, 0.3569, 0.2112], ["H", 0.5492, 0.7525, 0.2028], ["H", 0.1898, 0.1162, 0.2381], ["H", 0.622, 0.0119, 0.8304], ["H", 0.6026, 0.6182, 0.8964], ["H", 0.1288, 0.8253, 0.9127], ["H", 0.179, 0.0309, 0.8543]]}, "structure_after_r2scan": {"lattice_angstrom": [[11.0, 0.0, 0.0], [-5.5, 9.526, 0.0], [0.0, 0.0, 27.922]], "sites_fractional": [["Mo", 0.161, 0.5943, 0.0567], ["S", 0.8278, 0.2619, 0.0017], ["S", 0.8278, 0.2614, 0.1129], ["Mo", 0.3281, 0.9279, 0.0576], ["S", 0.9936, 0.5951, 0.0014], ["S", 0.9952, 0.595, 0.1128], ["Mo", 0.1608, 0.0945, 0.058], ["S", 0.8253, 0.7593, 0.0036], ["S", 0.8284, 0.7622, 0.114], ["Mo", 0.3272, 0.4282, 0.0577], ["S", 0.9951, 0.0947, 0.002], ["S", 0.9944, 0.0954, 0.1137], ["Mo", 0.4954, 0.762, 0.0568], ["S", 0.1613, 0.4273, 0.0013], ["S", 0.1606, 0.4288, 0.1133], ["Mo", 0.4947, 0.2611, 0.0582], ["S", 0.1615, 0.9282, 0.002], ["S", 0.1615, 0.9276, 0.1135], ["Mo", 0.6607, 0.5936, 0.0588], ["S", 0.3279, 0.2612, 0.0023], ["S", 0.3277, 0.2619, 0.1138], ["Mo", 0.8282, 0.9287, 0.0578], ["S", 0.4956, 0.594, 0.0021], ["S", 0.4937, 0.5957, 0.1139], ["Mo", 0.6605, 0.0946, 0.0574], ["S", 0.3281, 0.7619, 0.001], ["S", 0.3284, 0.7597, 0.1119], ["Mo", 0.8273, 0.4286, 0.0575], ["S", 0.4942, 0.0953, 0.0018], ["S", 0.4941, 0.0935, 0.1137], ["Mo", 0.9945, 0.7615, 0.0578], ["S", 0.6601, 0.4277, 0.0023], ["S", 0.6613, 0.4272, 0.1143], ["Mo", 0.9951, 0.2615, 0.0575], ["S", 0.6625, 0.929, 0.0013], ["S", 0.6611, 0.9286, 0.113], ["O", 0.1288, 0.6383, 0.4827], ["Si", 0.0963, 0.7145, 0.8494], ["Si", 0.8925, 0.4634, 0.2502], ["O", 0.9975, 0.6208, 0.6217], ["Si", 0.5027, 0.2944, 0.3584], ["Si", 0.908, 0.7604, 0.4928], ["Si", 0.7137, 0.2184, 0.3916], ["Si", 0.856, 0.7356, 0.8821], ["Si", 0.02, 0.9065, 0.2588], ["Si", 0.3512, 0.2493, 0.6281], ["O", 0.9383, 0.1929, 0.4847], ["O", 0.3541, 0.7202, 0.4297], ["O", 0.8356, 0.6646, 0.315], ["O", 0.6326, 0.089, 0.3558], ["O", 0.8799, 0.0687, 0.8761], ["O", 0.0977, 0.0445, 0.2262], ["O", 0.3116, 0.3532, 0.6545], ["O", 0.6863, 0.3762, 0.5667], ["Si", 0.6271, 0.2106, 0.576], ["O", 0.5365, 0.736, 0.5467], ["O", 0.7961, 0.001, 0.6109], ["O", 0.858, 0.832, 0.8358], ["O", 0.1412, 0.5952, 0.8487], ["O", 0.2953, 0.8386, 0.208], ["Si", 0.47, 0.5902, 0.5748], ["O", 0.6986, 0.1742, 0.4489], ["O", 0.1744, 0.4944, 0.6682], ["N", 0.9737, 0.957, 0.4859], ["O", 0.0523, 0.0665, 0.5761], ["O", 0.6464, 0.3201, 0.385], ["O", 0.8483, 0.3091, 0.2315], ["O", 0.8751, 0.7896, 0.2325], ["O", 0.2243, 0.2588, 0.7542], ["O", 0.7044, 0.6197, 0.901], ["Si", 0.1382, 0.8833, 0.4308], ["Si", 0.4147, 0.8372, 0.2437], ["Si", 0.9199, 0.8024, 0.3489], ["N", 0.9993, 0.798, 0.5471], ["O", 0.7135, 0.1101, 0.8152], ["O", 0.8994, 0.4064, 0.4867], ["O", 0.9759, 0.935, 0.312], ["N", 0.507, 0.8146, 0.8672], ["Si", 0.0716, 0.9743, 0.5346], ["O", 0.2413, 0.842, 0.5866], ["Si", 0.1662, 0.7314, 0.2438], ["Si", 0.6945, 0.8344, 0.4036], ["O", 0.9106, 0.4633, 0.308], ["N", 0.1238, 0.4667, 0.7614], ["O", 0.5841, 0.544, 0.5889], ["O", 0.9315, 0.4601, 0.6953], ["Si", 0.3233, 0.5006, 0.6681], ["O", 0.0368, 0.5852, 0.2255], ["O", 0.5755, 0.8145, 0.3661], ["Si", 0.9702, 0.0885, 0.6192], ["O", 0.3977, 0.3431, 0.2378], ["Si", 0.1401, 0.2101, 0.8063], ["O", 0.5394, 0.8204, 0.2213], ["O", 0.2752, 0.0983, 0.6523], ["Si", 0.3281, 0.955, 0.5445], ["O", 0.4321, 0.1408, 0.3328], ["Si", 0.7728, 0.6437, 0.2606], ["O", 0.5342, 0.4126, 0.3195], ["O", 0.1334, 0.4695, 0.3397], ["O", 0.3197, 0.2516, 0.5725], ["Si", 0.8736, 0.0278, 0.4731], ["N", 0.1248, 0.0841, 0.8443], ["O", 0.4112, 0.609, 0.6256], ["O", 0.476, 0.0855, 0.5632], ["Si", 0.6522, 0.7832, 0.5052], ["O", 0.3763, 0.5257, 0.7244], ["O", 0.398, 0.3044, 0.3973], ["O", 0.8786, 0.2912, 0.3785], ["O", 0.9968, 0.5465, 0.4003], ["O", 0.3616, 0.5062, 0.2976], ["Si", 0.1019, 0.4481, 0.8233], ["O", 0.7383, 0.9527, 0.5093], ["Si", 0.9009, 0.5755, 0.6706], ["O", 0.0868, 0.761, 0.7952], ["Si", 0.3418, 0.3233, 0.5206], ["O", 0.8059, 0.9958, 0.4196], ["Si", 0.4745, 0.4679, 0.2769], ["O", 0.2374, 0.0273, 0.5276], ["Si", 0.2855, 0.5884, 0.3184], ["O", 0.7449, 0.5225, 0.6521], ["O", 0.45, 0.2907, 0.4891], ["O", 0.2143, 0.854, 0.8766], ["O", 0.0583, 0.8285, 0.3784], ["O", 0.6039, 0.7473, 0.4501], ["O", 0.611, 0.6086, 0.2566], ["O", 0.9553, 0.8835, 0.9131], ["O", 0.5161, 0.2996, 0.6325], ["O", 0.0255, 0.0683, 0.6703], ["O", 0.7754, 0.5083, 0.2392], ["O", 0.9417, 0.6535, 0.8727], ["O", 0.9484, 0.3313, 0.8435], ["O", 0.748, 0.7124, 0.5124], ["Si", 0.8043, 0.1509, 0.6006], ["Si", 0.4072, 0.7572, 0.3746], ["O", 0.1384, 0.9385, 0.7255], ["Si", 0.959, 0.9784, 0.8669], ["O", 0.7979, 0.7802, 0.3862], ["Si", 0.2612, 0.7767, 0.4573], ["Si", 0.6391, 0.4463, 0.6094], ["Si", 0.3285, 0.2155, 0.4454], ["O", 0.1626, 0.7018, 0.7137], ["O", 0.2561, 0.0548, 0.429], ["N", 0.4611, 0.7142, 0.8858], ["Si", 0.8712, 0.1636, 0.8323], ["O", 0.2222, 0.2516, 0.478], ["Si", 0.079, 0.774, 0.7387], ["Si", 0.9758, 0.5524, 0.4577], ["Si", 0.1223, 0.9936, 0.6738], ["Si", 0.2552, 0.4225, 0.7629], ["O", 0.4914, 0.981, 0.2752], ["O", 0.3675, 0.4772, 0.5349], ["Si", 0.0965, 0.5299, 0.7105], ["Si", 0.4813, 0.0245, 0.3294], ["O", 0.0493, 0.8641, 0.6375], ["O", 0.3788, 0.8861, 0.3602], ["O", 0.1114, 0.8283, 0.2687], ["O", 0.8705, 0.6128, 0.466], ["Si", 0.9818, 0.4446, 0.3555], ["N", 0.2218, 0.3885, 0.8247], ["Si", 0.8234, 0.2418, 0.4877], ["O", 0.3601, 0.8801, 0.5009], ["N", 0.2802, 0.6969, 0.2756], ["O", 0.6885, 0.1792, 0.6255], ["O", 0.9252, 0.6871, 0.7131], ["O", 0.9722, 0.2406, 0.6112], ["O", 0.7532, 0.1886, 0.5447], ["O", 0.9739, 0.1511, 0.7924], ["Si", 0.0724, 0.7732, 0.5963], ["H", 0.8391, 0.2874, 0.1977], ["H", 0.4198, 0.3585, 0.2042], ["H", 0.5242, 0.7397, 0.2031], ["H", 0.1874, 0.1238, 0.2347], ["H", 0.6403, 0.0201, 0.8261], ["H", 0.6416, 0.644, 0.9168], ["H", 0.2064, 0.8608, 0.9108], ["H", 0.2037, 0.0692, 0.8556]]}, "definitions": "The barrier for holes is the channel's valence edge less the insulator's, and that for electrons is the insulator's conduction edge less the channel's. By our own rule, the glass's valence edge passes over one filled level for every 20 anions, which in oxides usually puts it 0.2 to 0.7 eV under the highest, and with nitrogen can put it further. Its conduction edge passes over up to as many empty levels that are spread over fewer than ten atoms.", "run_times": ["r²SCAN and HSE06 on the channel in our DFT code, 2 runs (3 to 12 atoms): 8 to 30 s each on 16 vCPUs (AMD EPYC, Intel Xeon).", "melt, quench and vibrations of the glass with PET-MAD, 6 runs (119 atoms): 1,652 to 2,579 s each on 4 vCPUs (AMD EPYC).", "r²SCAN relaxation of the glass in our DFT code, 6 runs (119 atoms): 101 to 241 s each on 16 vCPUs (AMD EPYC, Intel Xeon).", "levels of the glass in our DFT code, once with HSE06 and twice with dielectric-dependent PBE0, 6 runs (119 atoms): 208 to 285 s each on 16 vCPUs (AMD EPYC).", "melt and quench of the film with PET-MAD, 16 runs (140 atoms): 854 to 2,602 s each on 4 vCPUs (AMD EPYC, Intel Xeon).", "relaxation of the sheet on the film with PET-MAD and D3, 16 runs (176 atoms): 262 to 558 s each on 4 vCPUs (Intel Xeon).", "r²SCAN+rVV10 relaxation of the stack in our DFT code, 16 runs (176 atoms): 67 to 221 s each on 16 vCPUs (AMD EPYC, Intel Xeon)."]}